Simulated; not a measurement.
{"molecule": "AlF2Br", "what": "The cross section and rate for the ionisation of bromodifluoroaluminium by electrons, with its polarisability, in the gas", "formula": "AlBrF2", "about": "Each species is calculated as one molecule in vacuum, in its lowest form found. Molecules are chosen to fill series, and some have never been made.", "series": ["The ions of MF2Br, in the gas", "The ions of AlBrX2, in the gas", "The ions of AlF2X, in the gas", "The ions of AlFₙBr, in the gas", "The ions of AlF₃₋ₙBrₙ, in the gas"], "method": {"structure": "The lowest form found of the neutral, a singlet, from starts that the learned potential OrbMol-v2 proposed. It was relaxed in ωB97X-D3(BJ), in PySCF.", "cross_section": "The binary-encounter-Bethe (BEB) model of Kim and Rudd (Phys. Rev. A 50, 3954), a formula with no fitted constant, on the binding and kinetic energies of Hartree–Fock orbitals from PySCF 2.15.1. Those are in def2-TZVP. The level with the largest share (94%) of the orbital that ωB97X-D3(BJ)'s ion lacks is moved to ωB97M-V's vertical ionisation energy, as is any that lies above that, and the others keep Hartree–Fock's energies, which are often too deep. The rates depend strongly on those levels, so they're rougher than the peak. It's the total over all the ions that a collision gives, but leaves out excitation followed by autoionisation. Orbitals of like energies are listed together. Atoms beyond Ne have that basis uncontracted, and SBKJC core potentials, after Huo and Kim (Chem. Phys. Lett. 319, 576). Ionisation from those cores is left out.", "on_G₀W₀'s_levels": "The same sum, on ωB97X-D3(BJ)'s orbitals in that basis, with their binding energies from PySCF's G₀W₀ (density-fitted, by analytic continuation), and with no level moved. Each estimates a band of the photoelectron spectrum, without spin–orbit coupling, though beyond about 20 eV a real band often breaks up into satellites. Levels that DFT puts deeper than 40 eV only keep DFT's energies, and are marked so. A level's make-up is Löwdin's, in the free atoms' orbitals.", "dipole_and_polarisability": "ωB97M-V without its VV10 term, in PySCF, with all electrons in x2c-TZVPPall and diffuse functions. The polarisability is the electronic part alone, from the dipole in small static fields."}, "checks_against_measurements": ["On 13 measured peak cross sections of main-group molecules (etchants, CO2 and halides of Si, Ga, Ge and Sn), BEB on Hartree–Fock's levels is off by a mean of 1.54 Å² (20.6%), and it misses the limits that were set beforehand (20% in values, 50% in their differences, and 85% of those with the right sign). Its mean signed error is -9.8%, and its largest is 3.71 Å². Its differences between related molecules are 38% off, and 10 of the 11 that are clearly not zero have the right sign. On those 13, BEB on G₀W₀'s levels is off by 22.7%, and misses the limits too. On 7 more (alcohols, oxides of nitrogen and C2H2), which are too few to judge, the two are off by 12.5% and 20.6%, or 16.1% and 19.5% with a rough value for SiMe4.", "The rates, and the cross sections away from the peak, aren't checked.", "On 240 measured photoelectron bands up to 20 eV, of 50 small closed-shell molecules with no metal (matched in order), G₀W₀ is off by a mean of 0.24 eV (1.6%) and at most 1.0 eV, which passes the limit of 3% that was set beforehand. On 58 measured first bands of closed shells, many with heavy atoms, G₀W₀ is off by a mean of 0.15 eV (1.3%) and at most 0.5 eV, which passes the limit of 3% that was set beforehand. Radicals' aren't checked.", "On 16 measured polarisabilities (of hydrides, halides, three metallocenes and OsO4), ωB97M-V is off by a mean of 0.31 Å³ (3.6%), which passes the limit of 6% that was set beforehand, as do its trends. It had no case like this one, so this counts as unchecked."], "vertical_ionisation_energy_eV": {"ωB97M-V": 11.74, "PBE0-D3(BJ)": 11.75, "r²SCAN-D4": 11.66, "B2GP-PLYP-D3(BJ)": 11.77, "CCSD(T)": 11.83}, "Hartree–Fock_orbitals_[binding_eV,kinetic_eV,electrons]": [[12.2, 18.5, 2, "moved to the ionisation energy"], [12.3, 17.4, 2], [14.2, 21.9, 2], [17.5, 82.6, 4], [18.0, 77.4, 4], [18.6, 80.9, 2], [19.6, 73.4, 2], [28.6, 13.1, 2], [42.7, 103.9, 4], [715.1, 1013.4, 4]], "BEB_cross_section_Å²": {"12 eV": 0.0301, "15 eV": 0.728, "20 eV": 2.19, "30 eV": 4.66, "50 eV": 6.81, "70 eV": 7.41, "100 eV": 7.4, "200 eV": 6.13, "500 eV": 3.75, "1000 eV": 2.32}, "its_peak": {"eV": 82, "Å²": 7.48}, "BEB_rate_coefficient_for_Maxwellian_electrons_m³_per_s": {"kT = 2 eV": {"value": 9.3e-17, "with_the_methods'_highest_and_lowest_ionisation_energies": [9.1e-17, 9.6e-17]}, "kT = 3 eV": {"value": 9.8e-16, "with_the_methods'_highest_and_lowest_ionisation_energies": [9.7e-16, 1e-15]}, "kT = 5 eV": {"value": 7.7e-15, "with_the_methods'_highest_and_lowest_ionisation_energies": [7.6e-15, 7.8e-15]}, "kT = 10 eV": {"value": 4.6e-14, "with_the_methods'_highest_and_lowest_ionisation_energies": [4.5e-14, 4.6e-14]}}, "on_G₀W₀'s_levels": {"G₀W₀_levels_[binding_eV,kinetic_eV,electrons,make-up]": [[11.9, 19.1, 4, "94% Br 4p"], [13.7, 30.1, 2, "73% Br 4p"], [15.6, 83.3, 4, "98% F 2p"], [16.1, 74.5, 4, "88% F 2p"], [16.8, 82.1, 2, "96% F 2p"], [17.8, 70.3, 2, "82% F 2p"], [24.8, 13.3, 2, "85% Br 4s"], [36.9, 104.7, 4, "89% F 2s"], [673.5, 1012.9, 4, "100% F 1s", "DFT's"]], "BEB_cross_section_Å²": {"12 eV": 0.0156, "15 eV": 0.769, "20 eV": 2.54, "30 eV": 5.25, "50 eV": 7.58, "70 eV": 8.21, "100 eV": 8.18, "200 eV": 6.76, "500 eV": 4.13, "1000 eV": 2.55}, "its_peak": {"eV": 82, "Å²": 8.28}, "BEB_rate_coefficient_for_Maxwellian_electrons_m³_per_s": {"kT = 2 eV": 1e-16, "kT = 3 eV": 1.1e-15, "kT = 5 eV": 8.7e-15, "kT = 10 eV": 5.1e-14}, "agreement": "Its first level, at 11.85 eV, is within 1% of ωB97M-V's vertical ionisation energy without its spin–orbit shift. Its peak is 11% above that on Hartree–Fock's levels, and its rate at kT = 3 eV is 11% above theirs."}, "in_ωB97M-V": {"dipole_moment_D": 0.72, "mean_polarisability_Å³": 6.25}, "atoms_in_ωB97X-D3(BJ)_Å": "Al 0.000 0.000 0.000; F 0.275 0.960 -1.297; F 1.206 -0.235 1.082; Br -1.970 -0.962 0.285", "run_times": ["ωB97X-D3(BJ) relaxations of a neutral species, with its vibrations, and its single points in four functionals and with spin–orbit coupling, and its ions at that structure, its Hartree–Fock orbitals and its dipole in small fields, in PySCF (4 atoms): 229 s on 4 vCPUs (AMD EPYC).", "ωB97X-D3(BJ) single points of a neutral and its cation, with the neutral's Hartree–Fock orbitals and G0W0 levels, in PySCF (4 atoms): 35 s on 4 vCPUs (Intel Xeon)."]}